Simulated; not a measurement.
{"formula": "VMnFeIr", "space_group": "F-43m", "property": "orbital make-up of the electronic states", "method": {"name": "r²SCAN, with Löwdin's projections of the states", "program": "our DFT code", "known_error": "In our tests on 61 crystals, our DFT code and VASP agreed within 0.05 eV on a centre and 1 point on a share nine times in ten, but another choice of orbitals often changes a share by 10 to 60% of itself, and typically moves a centre by 0.1 eV, or by 0.3 for an early metal's d and 0.7 for a metal's p."}, "notes": ["Our DFT code projects the states on free atoms' orbitals, made orthogonal by Löwdin's method, and our own script averages over energy, so counts and shares are approximate.", "A shell's centre is the mean energy of the middle 80% of its filled states, over all its element's atoms, and its marks are the means around their 10% and 90% points. Its count includes its share of the bonds, so a formally empty shell has one too.", "Energies are from the Fermi level, and states are counted down to −12 eV, or −17 for V 3d. A shell may have gaps between its marks, so its centre is a mean and needn't be a level. Weight in a distant band can pull a mark far out, and the centre too.", "Densities of states are of both spins, and are converged to about 5%, except beside narrow peaks and in dips. Those at the Fermi level are averaged over about 0.1 eV, so beside a steep edge they take in its tail.", "The rest of the states lies in shells that aren't named, such as most elements' outer s, or in no orbital, as between the atoms. Most metals' empty p shells aren't projected on, so their neighbours' counts and shares take in part of that weight.", "These states are calculated without spin–orbit coupling, which would split Ir 5d.", "The remaining notes are on the crystal's structure and ground state.", "r²SCAN puts the magnetic metals Cr, Fe and Co too low in energy beside many of their compounds, so one that has been made can seem unstable, most of all where that element is among its competing phases.", "r²SCAN can give a metal moments that are too large, or that the real one lacks, and can choose the wrong order."], "structure": {"cell": {"a": 5.94}, "sites": [["V", "4a", 0, 0, 0], ["Mn", "4b", 0.5, 0.5, 0.5], ["Fe", "4c", 0.25, 0.25, 0.25], ["Ir", "4d", 0.75, 0.75, 0.75]], "relaxed_in": "r²SCAN", "starting_structure": "a calculated one from the Alexandria database"}, "values": {"filled_shells": {"V 3d": {"electrons_per_atom": 3.8, "centre_eV": -2.56, "lower_mark_eV": -4.9, "upper_mark_eV": -0.7}, "Mn 3d": {"electrons_per_atom": 5.7, "centre_eV": -2.48, "lower_mark_eV": -4.8, "upper_mark_eV": -0.7}, "Fe 3d": {"electrons_per_atom": 6.9, "centre_eV": -2.08, "lower_mark_eV": -4.3, "upper_mark_eV": -0.6}, "Ir 5d": {"electrons_per_atom": 8.0, "centre_eV": -3.77, "lower_mark_eV": -5.2, "upper_mark_eV": -1.2}}, "states_at_the_fermi_level_per_eV_per_atom": 0.4, "mean_states_per_eV_per_atom_in_ranges_from_the_fermi_level": {"−1.5 to 0 eV": 1.23, "−0.3 to 0 eV": 0.44, "0 to 0.3 eV": 0.49, "0 to 1.5 eV": 0.98}, "shares_at_the_fermi_level_percent": {"V 3d": 29, "Fe 3d": 25, "Mn 3d": 11, "Ir 5d": 11, "the rest": 24}, "states_at_the_fermi_level_per_eV_per_atom_of_its_element": {"V 3d": 0.46, "Mn 3d": 0.18, "Fe 3d": 0.4, "Ir 5d": 0.18}}, "ground_state": {"method": "r²SCAN", "program": "our DFT code", "energy_above_hull_meV_per_atom": 94, "magnetic_order": "ferrimagnetic"}, "notes_on_the_results": {"notes": ["Within 1.5 eV of the Fermi level the density of states, per eV and atom and averaged over about 0.1 eV, is highest (2.00) at −0.90 eV. It stays above half of that from −1.28 to −0.43 eV. Within 1.5 eV of the Fermi level it is lowest (0.37) at −0.05 eV."]}, "run_times": {"this_property": ["Our DFT code, r²SCAN single point with density of states (4 atoms, 10×10×10 k-mesh, 19×19×19 k-mesh for the density of states, spin-polarised): 60 s on 4 vCPUs (Intel Xeon)."]}}